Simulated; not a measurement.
{"formula": "InAlS2", "space_group": "C2/c", "property": "effective masses", "method": {"name": "r²SCAN+rVV10 without spin–orbit coupling or phonons, as the bare bands' conductivity masses, averaged over each edge's carriers at 300 K", "program": "The DFT code and BoltzTraP2 26.3.1", "known_error": "In our tests against HSE06 with spin–orbit coupling, r²SCAN's mean masses were 8% off for the electrons of 12 semiconductors and 13% off for the holes of nine, which were mostly too light."}, "notes": ["A carrier's mass is the harmonic mean over directions.", "The distance to the next band is the least at one k-point, among the states within 0.1 eV of the edge.", "Coordinates of k are in the reciprocal axes of the conventional cell."], "caution": "The crystal's structure or ground state is in some doubt; see the notes after the results.", "structure": {"cell": {"a": 9.876, "b": 8.133, "c": 5.87, "beta": 126.24}, "sites": [["In", "4e", 0, 0.0687, 0.25], ["Al", "4e", 0, 0.5109, 0.25], ["S", "8f", 0.1513, 0.3492, 0.64]], "relaxed_in": "r²SCAN+rVV10", "starting_structure": "a calculated one from the Alexandria database"}, "values": {"electron_mass_mₑ": 0.19, "electron_masses_by_direction_mₑ": {"along c": 0.083, "normal to the bc plane": 0.49, "along b": 0.56}, "electron_density_of_states_mass_mₑ": 0.27, "effective_density_of_conduction_states_at_300_K_per_cm3": 3.6e+18, "conduction_bottom_at": "zone-boundary point k = (0, 1, 0)", "distance_to_the_next_conduction_band_eV": 2.65, "hole_mass_mₑ": 0.42, "hole_masses_by_direction_mₑ": {"at 6° from c": 0.21, "along b": 0.76, "at 6° from the normal to the bc plane": 0.93}, "hole_density_of_states_mass_mₑ": 1.4, "effective_density_of_valence_states_at_300_K_per_cm3": 4.4e+19, "valence_top_at": "near k = (0.39, 0, −0.35)", "distance_to_the_next_valence_band_eV": 0.83}, "ground_state": {"method": "r²SCAN+rVV10", "program": "dft", "energy_above_hull_meV_per_atom": 62, "magnetic_order": "none"}, "notes_on_the_results": {"notes": ["The remaining notes are on the crystal's structure and ground state.", "The crystal's relaxation began in space group P-1 with 8 atoms in the primitive cell, and ended within 0.03 Å of the higher symmetry of space group C2/c.", "The crystal lies 62 meV per atom above another structure of this formula, one from OQMD in space group I4/mcm.", "At its size, the gap in r²SCAN+rVV10 is typically 20 to 40% too narrow, by our tests, and can be under half the real one."]}, "run_times": {"this_property": ["r²SCAN+rVV10 single point with band energies, 6 runs (8 atoms, 150 k-points): from 6 s (bands at 172 k-points) to 9 s (bands at 320 k-points) on 16 vCPUs (AMD EPYC), summing to 46 s.", "BoltzTraP2, band interpolation and Boltzmann transport (8 atoms, 2 bands, 682 irreducible k-points): 14 s on 4 vCPUs (AMD EPYC).", "Together these used 13 vCPU-minutes."]}}